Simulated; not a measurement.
{"formula": "Sr3Rh4Sb4", "space_group": "Immm", "property": "plasma frequency and Fermi velocity", "method": {"name": "r²SCAN", "program": "The DFT code and BoltzTraP2 26.3.1", "known_error": "In our tests on 28 metals, its plasma frequencies missed the measured ones by 13% in the median and were mostly too high, most of all in the magnets Fe and FeSn, at 1.7 and 2.6 times the measured."}, "notes": ["BoltzTraP2 interpolated the bands from 6787 irreducible k-points. The sums over the Fermi surface are at 300 K, without spin–orbit coupling. The plasma frequency is Drude's, unscreened. All electrons are taken to have one mean free path λ, which isn't calculated. Correlations that make electrons heavier are left out."], "structure": {"cell": {"a": 4.453, "b": 4.52, "c": 26.626}, "sites": [["Sr", "2a", 0, 0, 0], ["Sr", "4j", 0.5, 0, 0.1468], ["Rh", "4i", 0, 0, 0.2485], ["Rh", "4j", 0.5, 0, 0.3983], ["Sb", "4i", 0, 0, 0.4456], ["Sb", "4j", 0.5, 0, 0.3024]], "relaxed_in": "r²SCAN", "starting_structure": "a calculated one from the Alexandria database"}, "values": {"plasma_frequency_eV": 2.79, "rms_fermi_velocity_1e5_m_per_s": 3.6, "resistivity_times_mean_free_path_1e-16_ohm_m2": 25.1, "lowest_plasma_frequency_eV": 1.96, "highest_plasma_frequency_eV": 3.52, "resistivity_times_mean_free_path_along_best_axis_1e-16_ohm_m2": 16.5, "resistivity_times_mean_free_path_along_worst_axis_1e-16_ohm_m2": 55.5}, "ground_state": {"method": "r²SCAN", "program": "dft", "energy_above_hull_meV_per_atom": 25, "magnetic_order": "none"}, "notes_on_the_results": {"notes": ["The plasma frequency is 3.52 eV along a, 2.67 along b and 1.96 along c, with a root mean square of 2.79. On their own k-mesh, these sums have 0.56 states per eV and atom at the Fermi level.", "The resistivity times λ is 16.5 × 10⁻¹⁶ Ω m² along a, 24.5 along b and 55.5 along c, with a harmonic mean of 25.1."]}, "run_times": {"this_property": ["r²SCAN single point with band energies, 17 runs (11 atoms, 200 k-points): from 15 s (bands at 67 k-points) to 51 s (bands at 1,250 k-points) on 16 vCPUs (AMD EPYC), summing to 8.9 min.", "BoltzTraP2, band interpolation and Boltzmann transport, 5 runs (11 atoms, 8 bands): from 3 s (67 irreducible k-points) to 43 s (2,500 irreducible k-points) on 4 vCPUs (AMD EPYC), summing to 58 s.", "BoltzTraP2, band interpolation and Boltzmann transport (11 atoms, 8 bands, 6,787 irreducible k-points): 2.6 min on 32 vCPUs (AMD EPYC).", "Together these used 3.8 vCPU-hours."]}}